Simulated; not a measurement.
{"formula": "BiGa2Se4", "space_group": "P4/nnc", "property": "orbital make-up of the electronic states", "method": {"name": "r²SCAN+rVV10, with Löwdin's projections of the states", "program": "our DFT code", "known_error": "In our tests on 61 crystals, our DFT code and VASP agreed within 0.05 eV on a centre and 1 point on a share nine times in ten, but another choice of orbitals often changes a share by 10 to 60% of itself, and typically moves a centre by 0.1 eV, or by 0.3 for an early metal's d and 0.7 for a metal's p."}, "notes": ["Our DFT code projects the states on free atoms' orbitals, made orthogonal by Löwdin's method, and our own script averages over energy, so counts and shares are approximate.", "A shell's centre is the mean energy of the middle 80% of its filled states, over all its element's atoms, and its marks are the means around their 10% and 90% points. Its count includes its share of the bonds, so a formally empty shell has one too.", "Energies are from the valence-band top, and states are counted down to −17 eV. A shell may have gaps between its marks, so its centre is a mean and needn't be a level. Weight in a distant band can pull a mark far out, and the centre too.", "The shares of the highest filled and the lowest empty state are means over any states that are degenerate with them. Those within 0.3 eV can differ, since a flatter band nearby can outweigh that state.", "The rest of the states lies in shells that aren't named, such as most elements' outer s, or in no orbital, as between the atoms.", "These states are calculated without spin–orbit coupling, which would split Bi 6p and Se 4p.", "The remaining notes are on the crystal's structure and ground state.", "Without spin–orbit coupling, the gap in r²SCAN+rVV10 of a compound of Pb, Bi or Po can be far wider than the real one, as it is in PbTe and Bi₂Te₃.", "With spin–orbit coupling a gap in r²SCAN+rVV10 is usually too narrow, so it needn't be nearer the real one than the gap without."], "caution": "The crystal's structure or ground state is in some doubt; see the notes after the results.", "values": {"filled_shells": {"Bi 6s": {"electrons_per_atom": 1.9, "centre_eV": -9.83, "lower_mark_eV": -12.2, "upper_mark_eV": -4.5}, "Bi 6p": {"electrons_per_atom": 2.5, "centre_eV": -2.39, "lower_mark_eV": null, "upper_mark_eV": -0.5}, "Ga 4s": {"electrons_per_atom": 1.0, "centre_eV": -6.79, "lower_mark_eV": -13.4, "upper_mark_eV": -3.9}, "Ga 4p": {"electrons_per_atom": 1.7, "centre_eV": null, "lower_mark_eV": null, "upper_mark_eV": -1.4}, "Se 4p": {"electrons_per_atom": 4.5, "centre_eV": -2.2, "lower_mark_eV": -5.2, "upper_mark_eV": -0.5}}, "shares_within_0.3_eV_of_the_valence_band_top_percent": {"Se 4p": 77, "Bi 6p": 13, "Bi 6s": 6, "Ga 4p": 2, "the rest": 2}, "shares_within_0.3_eV_of_the_conduction_band_bottom_percent": {"Bi 6p": 51, "Se 4p": 17, "Ga 4s": 14, "Ga 4p": 8, "Bi 6s": 2, "the rest": 8}, "shares_of_the_highest_filled_state_percent": {"Se 4p": 92, "Bi 6s": 3, "Bi 6p": 2, "Ga 4p": 1, "the rest": 2}, "shares_of_the_lowest_empty_state_percent": {"Ga 4s": 40, "Se 4p": 37, "Bi 6p": 10, "Ga 4p": 2, "the rest": 11}}, "structure": {"origin_choice": 2, "cell": {"a": 7.752, "c": 12.547}, "sites": [["Bi", "4e", 0.25, 0.25, 0.1241], ["Ga", "4c", 0.25, 0.75, 0.75], ["Ga", "4d", 0.25, 0.75, 0], ["Se", "16k", 0.0746, 0.5892, 0.1254]], "relaxed_in": "r²SCAN+rVV10", "starting_structure": "a calculated one from the Materials Project"}, "ground_state": {"method": "r²SCAN+rVV10", "program": "our DFT code", "energy_above_hull_meV_per_atom": 0, "magnetic_order": "none"}, "notes_on_the_results": {"notes": ["Part of Ga 4p lies far down, among the s bands, which pull its lower mark down to −12.9 eV, and can pull its centre too, which comes out at −5.72 eV, so neither is given as a value.", "Part of Bi 6p lies far down, among the s bands, which pull its lower mark down to −7.5 eV, so that isn't given as a value.", "The remaining notes are on the crystal's structure and ground state.", "The ground state's band edges weren't searched for again with spin–orbit coupling, so its gap with that may be too wide."]}, "run_times": {"this_property": ["Our DFT code, r²SCAN+rVV10 single point with density of states (28 atoms, 48 k-points, 245-point k-mesh for the density of states): 68 s on 16 vCPUs (AMD EPYC)."]}}